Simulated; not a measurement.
{"formula": "CrPt12In3", "space_group": "P4/mmm", "property": "electric field gradients and quadrupole couplings", "method": {"name": "r²SCAN", "program": "dft", "known_error": "These runs use the DFT code's usual PAW data, as the ground state did."}, "notes": ["The gradients are for atoms at rest. Vzz is the tensor's principal value of largest size. A coupling is the size of eQVzz/h, for the isotope's tabulated quadrupole moment Q (Stone, IAEA, INDC(NDS)-0833, 2021). A site's number counts its element's sites in the structure's order.", "Spin–orbit coupling is left out, which can move the gradients at and beside Pt and In. In our tests it moved some heavy elements' by next to nothing, and Bi's in Bi₂Se₃ by over half.", "The remaining notes are on the crystal's structure and ground state.", "r²SCAN puts the magnetic metals Cr, Fe and Co too low in energy beside many of their compounds, so one that has been made can seem unstable, most of all where that element is among its competing phases.", "r²SCAN can give a metal moments that are too large, or that the real one lacks, and can choose the wrong order."], "caution": "Some of these results are doubtful; see the notes after them.", "structure": {"cell": {"a": 3.997, "c": 15.86}, "sites": [["Cr", "1a", 0, 0, 0], ["Pt", "1c", 0.5, 0.5, 0], ["Pt", "1d", 0.5, 0.5, 0.5], ["Pt", "2h", 0.5, 0.5, 0.2447], ["Pt", "4i", 0, 0.5, 0.1172], ["Pt", "4i", 0, 0.5, 0.3728], ["In", "1b", 0, 0, 0.5], ["In", "2g", 0, 0, 0.2471]], "relaxed_in": "r²SCAN", "starting_structure": "a calculated one from the Alexandria database"}, "values": {"sites": {"Cr": {"Vzz_1e21_V_per_m2": 1.46, "asymmetry": 0.02, "isotope": "53Cr", "quadrupole_coupling_size_MHz": 5.29, "highest_NQR_line_MHz": 2.64}, "Pt1": {"Vzz_1e21_V_per_m2": -2.52, "asymmetry": 0.84, "Vzz_axis": "along c"}, "Pt2": {"Vzz_1e21_V_per_m2": -9.32, "asymmetry": 0.03, "Vzz_axis": "along c"}, "Pt3": {"Vzz_1e21_V_per_m2": -9.16, "asymmetry": 0.02, "Vzz_axis": "along c"}, "Pt4": {"Vzz_1e21_V_per_m2": -8.01, "asymmetry": 0.04, "Vzz_axis": "at right angles to c"}, "Pt5": {"Vzz_1e21_V_per_m2": -11.0, "asymmetry": 0.09, "Vzz_axis": "at right angles to c"}, "In1": {"Vzz_1e21_V_per_m2": null}, "In2": {"Vzz_1e21_V_per_m2": null}}}, "ground_state": {"method": "r²SCAN", "program": "dft", "energy_above_hull_meV_per_atom": 1, "magnetic_order": "antiferromagnetic"}, "notes_on_the_results": {"notes": ["In 10²¹ V/m², Vzz comes out as +0.18 (asymmetry 0.30) at In1 and +0.34 (asymmetry 0.17) at In2. That isn't given as a value, since it changes much with the k-points.", "At Pt1, a coarser mesh of k-points changes the gradient by 12%.", "By Löwdin's projections in the DFT code, Pt2's d orbitals hold 9.02 electrons, and dxy + dx²−y² − (dxz + dyz)/2 − dz² is +0.06, with z along the axis of Vzz; Pt3's d orbitals hold 9.04 electrons, and dxy + dx²−y² − (dxz + dyz)/2 − dz² is +0.06, with z along the axis of Vzz; Pt5's d orbitals hold 9.02 electrons, and dxy + dx²−y² − (dxz + dyz)/2 − dz² is +0.05, with z along the axis of Vzz. These counts move charge from anions to cations, so they compare only between sites with like neighbours, and to about 0.03 electron. A positive imbalance makes Vzz more positive, but uneven p orbitals, which aren't counted, often outweigh it.", "The gradient at Pt1, Pt2, Pt3, Pt4 and Pt5 is what is left of large parts that cancel.", "At Cr, a coarser mesh of k-points may change the gradient by up to a quarter, or by 0.04 × 10²¹ V/m² where it is small.", "We haven't compared a gradient at Pt1, Pt2, Pt3, Pt4 and Pt5 with measurement, so the known error doesn't cover it.", "The gradients are those of the magnetic state, whose order, uneven filling of the orbitals or slight distortion can give a site a gradient or an asymmetry that the structure's symmetry forbids. Where it makes a site's atoms differ, the largest is given. Vzz runs from −8.01 to −7.70 at Pt4. An NQR line leaves out the hyperfine field of that order, which would split it.", "Where the asymmetry is near 1, Vzz's sign and axis say little."]}, "run_times": {"this_property": ["r²SCAN single point with electric field gradients (32 atoms, 200 k-points, spin-polarised): 7.3 min on 16 vCPUs (Intel Xeon).", "r²SCAN single point with electric field gradients on a coarser k-mesh as a check (32 atoms, 112 k-points, spin-polarised): 5.7 min on 16 vCPUs (Intel Xeon).", "r²SCAN single point (32 atoms, 486 k-points, spin-polarised): 12 min on 16 vCPUs (AMD EPYC).", "Together these used 6.7 vCPU-hours."]}}